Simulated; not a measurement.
{"formula": "Mg14TiCu", "space_group": "Amm2", "property": "orbital make-up of the electronic states", "method": {"name": "r²SCAN, with Löwdin's projections of the states", "program": "our DFT code", "known_error": "In our tests on 61 crystals, our DFT code and VASP agreed within 0.05 eV on a centre and 1 point on a share nine times in ten, but another choice of orbitals often changes a share by 10 to 60% of itself, and typically moves a centre by 0.1 eV, or by 0.3 for an early metal's d and 0.7 for a metal's p."}, "notes": ["Our DFT code projects the states on free atoms' orbitals, made orthogonal by Löwdin's method, and our own script averages over energy, so counts and shares are approximate.", "A shell's centre is the mean energy of the middle 80% of its filled states, over all its element's atoms, and its marks are the means around their 10% and 90% points. Its count includes its share of the bonds, so a formally empty shell has one too.", "Energies are from the Fermi level, and states are counted down to −12 eV, or −17 for Ti 3d. A shell may have gaps between its marks, so its centre is a mean and needn't be a level. Weight in a distant band can pull a mark far out, and the centre too.", "Densities of states are of both spins, and are converged to about 5%, except beside narrow peaks and in dips. Those at the Fermi level are averaged over about 0.1 eV, so beside a steep edge they take in its tail.", "The remaining notes are on the crystal's structure and ground state.", "r²SCAN can give a metal moments that are too large, or that the real one lacks, and can choose the wrong order."], "caution": "Some of these results are doubtful; see the notes after them.", "structure": {"cell": {"a": 9.951, "b": 6.216, "c": 10.948}, "sites": [["Mg", "2a", 0, 0, 0], ["Mg", "2a", 0, 0, 0.4987], ["Mg", "4c", 0.2502, 0, 0.6631], ["Mg", "4c", 0.268, 0, 0.1574], ["Mg", "4d", 0, 0.2466, 0.2505], ["Mg", "4e", 0.5, 0.2417, 0.7559], ["Mg", "8f", 0.2618, 0.2497, 0.9179], ["Ti", "2b", 0.5, 0, 0.5084], ["Cu", "2b", 0.5, 0, 0.9936]], "relaxed_in": "r²SCAN", "starting_structure": "a calculated one from the Alexandria database"}, "values": {"filled_shells": {"Ti 3d": {"electrons_per_atom": 3.3, "centre_eV": -0.86, "lower_mark_eV": -2.6, "upper_mark_eV": -0.2}, "Cu 3d": {"electrons_per_atom": 9.8, "centre_eV": -2.78, "lower_mark_eV": -3.2, "upper_mark_eV": -2.3}}, "states_at_the_fermi_level_per_eV_per_atom": 0.41, "mean_states_per_eV_per_atom_in_ranges_from_the_fermi_level": {"−1.5 to 0 eV": 0.47, "−0.3 to 0 eV": 0.45, "0 to 0.3 eV": 0.45, "0 to 1.5 eV": 0.46}, "shares_at_the_fermi_level_percent": {"Ti 3d": 30, "Cu 3d": 1, "the rest": 69}, "states_at_the_fermi_level_per_eV_per_atom_of_its_element": {"Ti 3d": 1.94, "Cu 3d": 0.077}}, "ground_state": {"method": "r²SCAN", "program": "our DFT code", "energy_above_hull_meV_per_atom": 80, "magnetic_order": "antiferromagnetic"}, "notes_on_the_results": {"notes": ["Within 1.5 eV of the Fermi level the density of states, per eV and atom and averaged over about 0.1 eV, is highest (0.55) at +0.90 eV. Within 1.5 eV of the Fermi level it is lowest (0.39) at +0.40 eV.", "The rest of the states lies in shells that aren't named, such as most elements' outer s, or in no orbital, as between the atoms. At the Fermi level it is so large that the named shells are a poor description. Most metals' empty p shells aren't projected on, so their neighbours' counts and shares take in part of that weight."]}, "run_times": {"this_property": ["Our DFT code, r²SCAN single point with density of states (32 atoms, 6×6×6 k-mesh, 11×11×11 k-mesh for the density of states, spin-polarised): 13 min on 16 vCPUs (Intel Xeon)."]}}